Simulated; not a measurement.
{"formula": "Na2Mg(SO4)2·4H2O", "space_group": "P2_1/c", "property": "a calculation that gave no result", "of": {"calculation": "Bader's analysis"}, "method": {"name": "Bader's analysis, for the crystal as relaxed in r²SCAN", "program": "dft"}, "notes": ["The remaining notes are on the crystal's structure and ground state.", "The gap in r²SCAN is typically 20 to 30% too narrow, by our tests."], "structure": {"cell": {"a": 5.451, "b": 8.244, "c": 11.077, "beta": 100.17}, "sites": [["Na", "4e", 0.1218, 0.0741, 0.364], ["Mg", "2a", 0, 0, 0], ["H", "4e", 0.2211, 0.6368, 0.3412], ["H", "4e", 0.2322, 0.0527, 0.8175], ["H", "4e", 0.2368, 0.723, 0.0127], ["H", "4e", 0.3294, 0.6997, 0.6381], ["S", "4e", 0.3777, 0.2101, 0.6364], ["O", "4e", 0.1236, 0.5358, 0.3364], ["O", "4e", 0.1789, 0.7116, 0.5758], ["O", "4e", 0.2165, 0.0779, 0.5805], ["O", "4e", 0.3116, 0.1357, 0.0706], ["O", "4e", 0.3566, 0.2284, 0.7684], ["O", "4e", 0.356, 0.6734, 0.8687]], "relaxed_in": "r²SCAN", "starting_structure": "a measured one from the Crystallography Open Database"}, "ground_state": {"method": "r²SCAN", "program": "dft", "energy_above_hull_meV_per_atom": 0, "magnetic_order": "none"}, "notes_on_the_results": {"notes": ["The DFT code has no result, since this run didn't finish."]}, "run_times": {"this_calculation": ["r²SCAN single point with Bader charges, stopped by an error, 3 runs (50 atoms, 84 k-points): 5.5 to 6.8 min each on 16 vCPUs (AMD EPYC), summing to 19 min."]}}